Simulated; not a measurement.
{"formula": "Rb2YScTe4", "space_group": "P2/m", "property": "point defect", "of": {"defect": "Mn on Sc's site"}, "method": {"name": "HSE06 supercell at one k-point, with the atoms held where r²SCAN+rVV10 left them after a search in PBEsol, and corrected for its size", "program": "VASP 6.6.1, with our DFT code for the band gap and the permittivities, and pydefect 0.10.1 for the correction", "known_error": "Twelve levels of V to Ni in five semiconductors, none an oxide or halide, lay 0.2 eV too near the valence band on average and up to 0.75."}, "notes": ["Charges from +4 to −2 were calculated, in a supercell of 48 atoms whose images lie 9.8 Å apart. There, at one mean-value k-point, away from Γ, VASP relaxed 41 defect structures with PBEsol, and then, with r²SCAN+rVV10, the best at each charge that the defect held. A relaxation stops, often at its first step in the second functional, once it is predicted to gain under 4 meV more in the first or 8 meV in the second, and that gain is counted. One that runs out of steps may have up to 50 meV left. The size correction (after Kumagai and Oba) uses a static permittivity of 7.7 to 15.2 by axis.", "Where Mn has a partly filled d or f shell, its levels are less sure, since its structures and spins come from semilocal functionals, and a hybrid too can misplace such a shell.", "Only the nearest neighbours are listed, so longer bonds may be left out.", "The remaining notes are on the crystal's structure and ground state.", "The gap in r²SCAN+rVV10 is typically 20 to 30% too narrow, by our tests.", "With spin–orbit coupling a gap in r²SCAN+rVV10 is usually too narrow, so it needn't be nearer the real one than the gap without."], "values": {"host_band_gap_eV": 1.76, "stable_charges": [0, -1], "transition_levels": [{"charges": "0/-1", "above_valence_band_eV": 0.2, "below_conduction_band_eV": 1.56}]}, "structure": {"cell": {"a": 7.622, "b": 4.396, "c": 8.789, "beta": 106.77}, "sites": [["Rb", "1a", 0, 0, 0], ["Rb", "1e", 0.5, 0.5, 0], ["Y", "1f", 0, 0.5, 0.5], ["Sc", "1g", 0.5, 0, 0.5], ["Te", "2m", 0.2433, 0, 0.6993], ["Te", "2n", 0.2786, 0.5, 0.306]], "relaxed_in": "r²SCAN+rVV10", "starting_structure": "a calculated one from the Alexandria database"}, "ground_state": {"method": "r²SCAN+rVV10", "program": "our DFT code", "energy_above_hull_meV_per_atom": 8, "magnetic_order": "none"}, "notes_on_the_results": {"notes": ["VASP then ran HSE06 on six of the defect's structures and on the perfect cell, with the atoms held. Those are the states that were stable in r²SCAN or might become so, with any other spin that lay lowest in PBEsol but that neither of the two could hold, and the hybrid hasn't tested any other charge. The valence-band top is the perfect cell's highest level, moved by r²SCAN's step from its k-point to the true top, and the gap of 1.8 eV is HSE06's by our DFT code. These values leave out spin–orbit coupling, which narrows the ground state's gap by 0.29 eV.", "As the Fermi level rises through the gap, the defect's charge goes from 0 to −1. (0/−1) lies 0.20 eV above the valence-band top and 1.56 eV below the conduction-band bottom. No positive state was found to be stable in the gap (though the crossing (+1/0) lies only 0.12 eV inside the valence band).", "Counting from the valence-band top, the study from r²SCAN+rVV10's energies, in the same gap, has (+1/0) at 0.06 eV; (0/−1) at 0.41 eV.", "At a charge of 0, with four unpaired electrons and 89% of the atoms' spin on one Mn, it has 6 Te at 2.85 to 3.05 Å, where Sc had 6 Te at 2.98 Å. At a charge of −1, with five unpaired electrons and 97% of the atoms' spin on one Mn, it has 6 Te at 3.01 Å, where Sc had 6 Te at 2.98 Å.", "In HSE06 some of the charge is in a band at a charge of +4, +2 and −2, so those are left out."]}, "run_times": {"this_property": ["Our DFT code, r²SCAN single point, 2 runs (8 atoms): 12 s (36 k-points) and 16 s (140 k-points) on 4 vCPUs (Intel Xeon).", "Our DFT code, r²SCAN single point with band energies (8 atoms, 36 k-points, bands at 96 k-points): 5 s on 16 vCPUs (AMD EPYC).", "Our DFT code, r²SCAN single point with band energies, 2 runs (8 atoms): 12 s (36 k-points, bands at 21 k-points) and 15 s (72 k-points, bands at 4 k-points) on 4 vCPUs (Intel Xeon).", "Our DFT code, HSE06 single point with band energies (8 atoms, 48 k-points, bands at 2 k-points): 2.4 min on 16 vCPUs (Intel Xeon).", "Our DFT code, r²SCAN DFPT Γ-point phonons, permittivity and Born charges with their ground state (8 atoms, 80 k-points, further k-points of its own for the field's response): 43 s on 16 vCPUs (AMD EPYC).", "pydefect, finite-size charge corrections, 49 runs: 1 to 5 s each on 4 vCPUs, summing to 2.1 min.", "Its runs, timed or not, include those on the perfect crystal, and the semilocal search for the defect's structures."]}}